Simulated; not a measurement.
{"formula": "TaPd5As", "space_group": "P4/mmm", "property": "plasma frequency and Fermi velocity", "method": {"name": "r²SCAN", "program": "The DFT code and BoltzTraP2 26.3.1", "known_error": "In our tests on 28 metals, its plasma frequencies missed the measured ones by 13% in the median and were mostly too high, most of all in the magnets Fe and FeSn, at 1.7 and 2.6 times the measured."}, "notes": ["BoltzTraP2 interpolated the bands from 192 irreducible k-points. The sums over the Fermi surface are at 300 K, without spin–orbit coupling. The plasma frequency is Drude's, unscreened. All electrons are taken to have one mean free path λ, which isn't calculated. Correlations that make electrons heavier are left out."], "values": {"plasma_frequency_eV": 2.71, "rms_fermi_velocity_1e5_m_per_s": 2.87, "resistivity_times_mean_free_path_1e-16_ohm_m2": 21.0, "lowest_plasma_frequency_eV": 2.65, "highest_plasma_frequency_eV": 2.83, "resistivity_times_mean_free_path_along_best_axis_1e-16_ohm_m2": 20.8, "resistivity_times_mean_free_path_along_worst_axis_1e-16_ohm_m2": 21.4}, "structure": {"cell": {"a": 3.996, "c": 7}, "sites": [["Ta", "1a", 0, 0, 0], ["Pd", "1c", 0.5, 0.5, 0], ["Pd", "4i", 0, 0.5, 0.2735], ["As", "1d", 0.5, 0.5, 0.5]], "relaxed_in": "r²SCAN", "starting_structure": "a calculated one from the Alexandria database"}, "ground_state": {"method": "r²SCAN", "program": "dft", "energy_above_hull_meV_per_atom": 46, "magnetic_order": "none"}, "notes_on_the_results": {"notes": ["The plasma frequency is 2.65 eV in the ab plane and 2.83 along c, with a root mean square of 2.71. On their own k-mesh, these sums have 0.55 states per eV and atom at the Fermi level.", "The resistivity times λ is 20.8 × 10⁻¹⁶ Ω m² in the ab plane and 21.4 along c, with a harmonic mean of 21.0."]}, "run_times": {"this_property": ["r²SCAN single point with band energies, 2 runs (7 atoms, 384 k-points): 10 s (bands at 75 k-points) and 11 s (bands at 192 k-points) on 4 vCPUs (AMD EPYC).", "r²SCAN single point with band energies (7 atoms, 384 k-points, bands at 320 k-points): 12 s on 16 vCPUs (AMD EPYC).", "BoltzTraP2, band interpolation and Boltzmann transport, 2 runs (7 atoms, 5 bands): 3 s (75 irreducible k-points) and 3 s (192 irreducible k-points) on 4 vCPUs (AMD EPYC).", "Together these used 5.0 vCPU-minutes."]}}